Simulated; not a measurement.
{"formula": "CsK(SH)2", "space_group": "Pm", "property": "orbital make-up of the electronic states", "method": {"name": "r²SCAN+rVV10, with Löwdin's projections of the states", "program": "our DFT code", "known_error": "In our tests on 61 crystals, our DFT code and VASP agreed within 0.05 eV on a centre and 1 point on a share nine times in ten, but another choice of orbitals often changes a share by 10 to 60% of itself, and typically moves a centre by 0.1 eV, or by 0.3 for an early metal's d and 0.7 for a metal's p."}, "notes": ["Our DFT code projects the states on free atoms' orbitals, made orthogonal by Löwdin's method, and our own script averages over energy, so counts and shares are approximate.", "A shell's centre is the mean energy of the middle 80% of its filled states, over all its element's atoms, and its marks are the means around their 10% and 90% points. Its count includes its share of the bonds, so a formally empty shell has one too.", "Energies are from the valence-band top, and states are counted down to −12 eV, or −17 for Cs 5p, K 3p and S 3p. A shell may have gaps between its marks, so its centre is a mean and needn't be a level. Weight in a distant band can pull a mark far out, and the centre too.", "The shares of the highest filled and the lowest empty state are means over any states that are degenerate with them. Those within 0.3 eV can differ, since a flatter band nearby can outweigh that state.", "The empty d shell of Cs isn't projected on, so the other atoms' shares take in part of that weight.", "These states are calculated without spin–orbit coupling, which would split Cs 5p.", "The remaining notes are on the crystal's structure and ground state.", "The gap in r²SCAN+rVV10 is typically 20 to 30% too narrow, by our tests."], "caution": "Some of these results are doubtful; see the notes after them.", "structure": {"cell": {"a": 4.536, "b": 5.198, "c": 6.94, "beta": 101.64}, "sites": [["Cs", "1a", 0, 0, 0], ["K", "1b", 0.4523, 0.5, 0.5235], ["H", "1a", 0.7085, 0, 0.3583], ["H", "1b", 0.7731, 0.5, 0.1628], ["S", "1a", 0.9518, 0, 0.5059], ["S", "1b", 0.5, 0.5, 0.0432]], "relaxed_in": "r²SCAN+rVV10", "starting_structure": "a calculated one from the Open Quantum Materials Database"}, "values": {"filled_shells": {"Cs 5p": {"electrons_per_atom": 6.0, "centre_eV": -7.21, "lower_mark_eV": -7.4, "upper_mark_eV": -6.7}, "K 3p": {"electrons_per_atom": 6.0, "centre_eV": -13.02, "lower_mark_eV": -13.1, "upper_mark_eV": -12.9}, "H 1s": {"electrons_per_atom": 0.7, "centre_eV": -6.3, "lower_mark_eV": -11.9, "upper_mark_eV": -3.9}, "S 3p": {"electrons_per_atom": 5.0, "centre_eV": -1.22, "lower_mark_eV": -4.1, "upper_mark_eV": -0.2}}, "shares_within_0.3_eV_of_the_valence_band_top_percent": {"S 3p": 95, "the rest": 5}, "shares_within_0.3_eV_of_the_conduction_band_bottom_percent": {"H 1s": 9, "S 3p": 8, "the rest": 84}, "shares_of_the_highest_filled_state_percent": {"S 3p": 96, "the rest": 4}, "shares_of_the_lowest_empty_state_percent": {"H 1s": 5, "S 3p": 4, "the rest": 91}}, "ground_state": {"method": "r²SCAN+rVV10", "program": "our DFT code", "energy_above_hull_meV_per_atom": 46, "magnetic_order": "none"}, "notes_on_the_results": {"notes": ["The highest energy at which Cs 5p holds most of the states is −6.96 eV, and the next band begins 2.55 eV above that. The highest energy at which K 3p holds most of the states is −12.96 eV, and the next band begins 0.80 eV above that.", "The rest of the states lies in shells that aren't named, such as most elements' outer s, or in no orbital, as between the atoms. At the conduction-band bottom it is so large that the named shells are a poor description. Most metals' empty p shells aren't projected on, so their neighbours' counts and shares take in part of that weight."]}, "run_times": {"this_property": ["Our DFT code, r²SCAN+rVV10 single point with density of states (6 atoms, 120 k-points, 1,144-point k-mesh for the density of states): 25 s on 16 vCPUs (Intel Xeon)."]}}